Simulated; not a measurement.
{"formula": "C14H14AgN5O3", "space_group": "P2/c", "property": "band gap under pressure", "method": {"name": "r²SCAN+rVV10, from cells of slightly less and more volume with the shape and atoms relaxed, at 0 K", "program": "dft", "known_error": "In our tests of r²SCAN on nine mostly stiff crystals without moments, the gap's dE/d ln V was on average 1.0 eV from the measured one and its dE/dP 7 meV per GPa, though a soft crystal's error per GPa can be many times that."}, "notes": ["Its molecules, chains or layers are only weakly bound to one another, so the modulus, and any slope per GPa, is rough.", "The remaining notes are on the crystal's structure and ground state.", "r²SCAN+rVV10 puts Cu's and Ag's filled d levels too high, so such a compound's gap is typically 0.6 to 1.1 eV too narrow, and can close."], "caution": "Some of these results are doubtful; see the notes after them.", "structure": {"cell": {"a": 6.353, "b": 7.897, "c": 14.896, "beta": 103.48}, "sites": [["Ag", "2e", 0, 0.1823, 0.25], ["C", "4g", 0.078, 0.2303, 0.5859], ["C", "4g", 0.0982, 0.3022, 0.9762], ["C", "4g", 0.1041, 0.2878, 0.0703], ["C", "4g", 0.2207, 0.1444, 0.458], ["C", "4g", 0.2394, 0.1516, 0.5523], ["C", "4g", 0.2692, 0.4055, 0.8466], ["C", "4g", 0.2732, 0.393, 0.9469], ["O", "2f", 0.5, 0.231, 0.25], ["O", "4g", 0.3482, 0.008, 0.7716], ["N", "2f", 0.5, 0.0734, 0.25], ["N", "4g", 0.05, 0.2108, 0.3975], ["N", "4g", 0.4194, 0.4574, 0.0137], ["H", "4g", 0.0918, 0.2351, 0.6597], ["H", "4g", 0.1157, 0.4612, 0.8098], ["H", "4g", 0.2395, 0.3393, 0.1209], ["H", "4g", 0.2814, 0.2794, 0.8177], ["H", "4g", 0.3422, 0.0856, 0.4279], ["H", "4g", 0.3799, 0.0989, 0.5996], ["H", "4g", 0.4006, 0.4847, 0.8356]], "relaxed_in": "r²SCAN+rVV10", "starting_structure": "a measured one from the Crystallography Open Database"}, "values": {"gap_slope_with_pressure_meV_per_GPa": -190, "gap_slope_with_log_volume_eV": 2.84, "least_direct_gap_slope_with_log_volume_eV": null, "hydrostatic_bulk_modulus_GPa": 15.0}, "ground_state": {"method": "r²SCAN+rVV10", "program": "dft", "energy_above_hull_meV_per_atom": 362, "band_gap_eV": 1.81, "magnetic_order": "none"}, "notes_on_the_results": {"notes": ["With 2% less and more volume (steps of 0.02 in ln V), and the shape and atoms relaxed, the pressure changes by +0.32 and −0.28 GPa, which is a bulk modulus of 15.0 GPa. Each 1% of volume changes a by −0.13%, b by 0.80% and c by 0.24%, and the angles too.", "The r²SCAN+rVV10 gap changes by −59 meV when squeezed and by +55 meV when stretched, so dE/d ln V is 2.84 eV and dE/dP is −189.8 meV per GPa.", "The least direct gap changes by −47 meV when squeezed and by +33 meV when stretched. Those make no single slope. The squeezed side alone gives a dE/d ln V of 2.36 eV and the stretched side 1.63, and neither counts as a result.", "In this method a strain lowers the structure's energy, so it is mechanically unstable, and these results are for it with its symmetry kept.", "The remaining notes are on the crystal's structure and ground state.", "Its volume ends 6% smaller and its cell's b ends 6% shorter than in the measured structure from which it began. The calculation leaves out thermal and zero-point expansion."]}, "run_times": {"this_property": ["r²SCAN+rVV10 relaxation in a fixed cell, 9 runs (74 atoms, 60 k-points): from 46 s (1 step) to 4.2 min (12 steps) on 16 vCPUs, summing to 21 min.", "r²SCAN+rVV10 single point with band energies, 3 runs (74 atoms, 16 k-points, bands at 38 k-points): 16 to 46 s each on 16 vCPUs, summing to 1.7 min.", "Together these used 6.0 vCPU-hours."]}}